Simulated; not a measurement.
{"case": "Hf in place of Ni at the interface of NiSi₀.₅Ge₀.₅(10-1) on Si₀.₅Ge₀.₅(111)", "method": "The results below are calculated by density functional theory, and not measured. Each follows the name of its functional. The learned potential PET-MAD relaxed 244 starting structures. From its lowest and undistorted sites, r²SCAN in our DFT code (PAW, 500 eV, Gaussian smearing of 0.1 eV) relaxed 24 to 0.02 eV/Å on a shifted 3×3 k-mesh, and gave the listed sites' values on 6×5. The slab has a dipole correction. Its two ends are held, at the distance that PET-MAD's relaxation or else the clean cell gave, unless r²SCAN's stress across it was over 0.3 GPa and so reset that. HSE06, also in our DFT code, ran on the whole cell at r²SCAN's structures. Its value is its difference from r²SCAN on 3×3, added to r²SCAN's. Taking that on 2×2 instead moves the energies and shifts that are given by up to 0.08 eV. For 2 of HSE06's sites our DFT code warned that a state with a gap or unpaired electrons might lie lower, which wasn't pursued. Band edges are the bulk crystal's in the same functional, placed in the cell by the potential at its atoms. For the lower density, only each region's lowest site, and any undistorted rival of a distorted one, were relaxed again by r²SCAN in a wider cell, with spin where they had it and values on 3×3. The meshes leave a change of under about 0.03 eV between the densities unresolved. A site has spin only where a moment is given. Nothing has spin–orbit coupling.", "check_against_measurements": "This method failed its check against measurements: r²SCAN missed 14 segregation and partition energies at silicides and germanides by 0.46 eV (root mean square), against 0.28 eV for guessing zero, though nearly all of those rest on one study each and about half weren't at equilibrium. Its shifts at the lowest site missed 22 measured changes in the effective barrier, mostly at unknown densities of dopant, by 0.26 eV, against 0.29 eV for guessing no change, and had the right sign for only 11 of the 15 that were 0.1 eV or more. No measurement tested the segregation energy from the semiconductor's interior, which site is lowest, the barriers themselves, or any value in HSE06 or at the lower density.", "numerical_checks": "In 24 cases at contacts, r²SCAN single points in VASP came within 0.08 eV of our DFT code's for one segregation energy each and any shift, and a finer k-mesh moved those by up to 0.04 eV. A longer search found no lower site for that energy but for a form of Se in Si that only a dense sheet can take. A slab thinner by a fifth moved four dopants' energies at one contact by up to 0.07 eV from the semiconductor's interior and 0.13 eV from the metal's.", "limits": "This is one ordered interface at 0 K, with one dopant atom in each cell. It has no steps, dislocations, vacancies, clusters or second phases, which can dominate a real sample, and nothing tests whether so much of the dopant would dissolve.", "interface": "Calculated figures here are r²SCAN's, unless another method is named. NiSi₀.₅Ge₀.₅ (MnP type, with a = 5.21, b = 3.38 and c = 5.72 Å before straining) is laid with its (10-1) face on Si₀.₅Ge₀.₅(111), and its [1 0 1] direction along the semiconductor's [0 −1 1]. The semiconductor has r²SCAN's own lattice, and the contact is strained to fit it, by +1.4% along that direction and +0.5% across it. That leaves it under a mean tension of 2.2 GPa, which a relaxed film lacks. That stress lowers a dopant's energy inside the contact by about 0.07 eV for each 5 Å³ that it adds, and does the opposite for one that shrinks the crystal. This orientation was picked because it fits a small cell, and needn't be the one in which a real film grows. The SiGe is an ordered stand-in for the random alloy, in which every atom has two Si and two Ge neighbours. The contact's Si and Ge are ordered too. The Si₀.₅Ge₀.₅ ends in a plane of 2 Ge and 2 Si. The next plane has 2 Si and 2 Ge, and the one over it 4 Ni and 2 Ge. At the interface, 2 Si and 1 Ge lie off the contact's own sites, and are counted with it. The bonds from the semiconductor to the contact, up to 1.2 times the sum of the covalent radii, are 2 Ge–Ge of 2.40 to 2.42 Å and 2 Si–Si of 2.38 to 2.44 Å. The slab has 30 Å of the semiconductor under 16 Å of the contact. The contact's far face is held on the strained crystal's sites, and is bare. Hydrogen closes every bond of the semiconductor's far face. The learned potential PET-MAD searched over where each crystal ends and how the two lie, with single atoms of Ni and Si added or removed, and r²SCAN relaxed 10 of its lowest structures. The lowest of those was taken. Short anneals with that potential then found no lower arrangement of the same atoms. The search may have missed a lower structure, and kept only abrupt ones, so any mixing or further reaction of the two crystals is left out. The structure wasn't compared with a measured one.", "definitions": "The segregation energy is that of the cell with Hf on the lowest site found at the interface, less that with it on the lowest found in one side's interior, both in place of Ni. It is negative where the dopant prefers the interface, which reaches from about 3.2 Å under the boundary to 3.6 Å over it. The boundary is the height at which Si₀.₅Ge₀.₅, below, meets NiSi₀.₅Ge₀.₅. The energies in sites count from that lowest site at the interface. Every cell is neutral and has one dopant, so in an interior too the dopants form a sheet. Its carriers can pass to the other side, 1 to 2 nm away, so that reference isn't a bulk crystal's at a set Fermi level. The shift is the doped cell's barrier for electrons less the clean cell's, from the electrostatic potential at the deep atoms of each side, so that it includes any band bending in the first 1 to 2 nm. The barrier for holes changes by as much the other way. A barrier lies between the Fermi level and a band edge of bulk Si₀.₅Ge₀.₅, and is negative where the Fermi level is in that band. Hf was also tried in place of Ge or Si or as an interstitial, with DFT only where the potential put that near the lowest. Sites that replace different atoms are compared at the chemical potentials that the crystals Si, Ge and Ni₂SiGe set.", "warnings": ["Some of these results are doubtful; see the notes after them."], "dopant_density_in_1e14_per_cm2": 1.88, "segregation_energy_eV": {"from the interior of NiSi₀.₅Ge₀.₅": {"r2SCAN": -1.57, "HSE06": -1.67}}, "electron_barrier_shift_eV": {"r2SCAN": 0.13, "HSE06": 0.15}, "lowest_site_at_the_interface": {"relaxed_in": "r2SCAN", "place": "the second atomic layer of NiSi₀.₅Ge₀.₅", "sort": "in place of Ni", "height_over_the_boundary_A": 2.0, "neighbours": "4 Ge at 2.65 to 2.88 Å, 4 Si at 2.67 to 2.86 Å and 2 Ni at 3.10 to 3.37 Å", "replaces_atom": 105, "moved_off_that_site_A": 0.6, "largest_move_of_another_atom_A": 0.7}, "barriers_eV": {"r2SCAN": {"clean": {"for electrons": 0.35, "for holes": 0.25}, "doped": {"for electrons": 0.48, "for holes": 0.12}}, "HSE06": {"clean": {"for electrons": 0.48, "for holes": 0.44}, "doped": {"for electrons": 0.63, "for holes": 0.29}}}, "at_a_lower_density_in_r2SCAN": {"dopant_density_in_1e14_per_cm2": 0.94, "segregation_energy_eV": {"from the interior of NiSi₀.₅Ge₀.₅": -1.82}, "electron_barrier_shift_eV": 0.09, "neighbours_at_the_interface": "4 Ge at 2.65 to 2.87 Å, 4 Si at 2.67 to 2.92 Å and 3 Ni at 3.11 to 3.34 Å"}, "over_all_sorts_of_site_in_r2SCAN": {"lowest_sort": {"at the interface": "in place of Ni", "inside Si₀.₅Ge₀.₅": "in place of Si", "inside NiSi₀.₅Ge₀.₅": "in place of Ge"}, "segregation_energy_eV": {"from the interior of Si₀.₅Ge₀.₅": -2.88, "from the interior of NiSi₀.₅Ge₀.₅": -0.69}, "electron_barrier_shift_eV": 0.13}, "sites": [{"relaxed_in": "r2SCAN", "place": "the interior of Si₀.₅Ge₀.₅", "sort": "in place of Si", "height_over_the_boundary_A": -13.9, "neighbours": "2 Si at 2.59 to 2.60 Å and 2 Ge at 2.59 Å", "replaces_atom": 40, "counts_as_the_interface": false, "energy_eV": {"r2SCAN": 2.88}}, {"relaxed_in": "r2SCAN", "place": "the second atomic layer of NiSi₀.₅Ge₀.₅", "sort": "in place of Ni", "height_over_the_boundary_A": 2.0, "neighbours": "5 Si at 2.62 to 2.86 Å, 3 Ge at 2.64 to 3.36 Å and 2 Ni at 2.88 to 3.25 Å", "replaces_atom": 104, "moved_off_that_site_A": 0.6, "largest_move_of_another_atom_A": 0.8, "counts_as_the_interface": true, "energy_eV": {"r2SCAN": 0.59}, "electron_barrier_shift_eV": {"r2SCAN": -0.01}}, {"relaxed_in": "r2SCAN", "place": "the second atomic layer of NiSi₀.₅Ge₀.₅", "sort": "in place of Ni", "height_over_the_boundary_A": 2.0, "neighbours": "4 Ge at 2.65 to 2.88 Å, 4 Si at 2.67 to 2.86 Å and 2 Ni at 3.10 to 3.37 Å", "replaces_atom": 105, "moved_off_that_site_A": 0.6, "largest_move_of_another_atom_A": 0.7, "counts_as_the_interface": true, "energy_eV": {"r2SCAN": 0.0, "HSE06": 0.0}, "electron_barrier_shift_eV": {"r2SCAN": 0.13, "HSE06": 0.15}}, {"relaxed_in": "r2SCAN", "place": "the second atomic layer of NiSi₀.₅Ge₀.₅", "sort": "in place of Ni", "height_over_the_boundary_A": 2.1, "neighbours": "5 Si at 2.68 to 2.83 Å, 2 Ge at 2.68 to 2.72 Å and 2 Ni at 3.05 to 3.07 Å", "replaces_atom": 104, "moved_off_that_site_A": 0.5, "largest_move_of_another_atom_A": 0.8, "counts_as_the_interface": true, "energy_eV": {"r2SCAN": 0.63}, "electron_barrier_shift_eV": {"r2SCAN": 0.06}}, {"relaxed_in": "r2SCAN", "place": "the second atomic layer of NiSi₀.₅Ge₀.₅", "sort": "in place of Ni", "height_over_the_boundary_A": 2.9, "neighbours": "5 Ge at 2.60 to 2.93 Å, 1 Si at 2.73 Å and 4 Ni at 2.84 to 3.20 Å", "replaces_atom": 92, "moved_off_that_site_A": 1.2, "largest_move_of_another_atom_A": 1.8, "counts_as_the_interface": true, "energy_eV": {"r2SCAN": 0.66}, "electron_barrier_shift_eV": {"r2SCAN": 0.05}}, {"relaxed_in": "r2SCAN", "place": "the third atomic layer of NiSi₀.₅Ge₀.₅", "sort": "in place of Si", "height_over_the_boundary_A": 3.4, "neighbours": "5 Ni at 2.54 to 2.72 Å, 4 Si at 2.68 to 3.19 Å and 5 Ge at 2.79 to 3.30 Å", "replaces_atom": 95, "counts_as_the_interface": true, "energy_eV": {"r2SCAN": 0.09}, "electron_barrier_shift_eV": {"r2SCAN": 0.12}}, {"relaxed_in": "r2SCAN", "place": "the interior of NiSi₀.₅Ge₀.₅", "sort": "in place of Ni", "height_over_the_boundary_A": 8.5, "neighbours": "3 Si at 2.58 to 2.65 Å, 3 Ge at 2.67 to 2.68 Å and 7 Ni at 2.70 to 3.40 Å", "replaces_atom": 134, "largest_move_of_another_atom_A": 0.7, "counts_as_the_interface": false, "energy_eV": {"r2SCAN": 1.57, "HSE06": 1.67}}, {"relaxed_in": "r2SCAN", "place": "the interior of NiSi₀.₅Ge₀.₅", "sort": "in place of Ni", "height_over_the_boundary_A": 10.1, "neighbours": "3 Si at 2.55 to 2.59 Å, 6 Ni at 2.62 to 3.41 Å and 4 Ge at 2.64 to 3.40 Å", "replaces_atom": 121, "counts_as_the_interface": false, "energy_eV": {"r2SCAN": 1.65}}, {"relaxed_in": "r2SCAN", "place": "the interior of NiSi₀.₅Ge₀.₅", "sort": "in place of Ge", "height_over_the_boundary_A": 10.1, "neighbours": "7 Ni at 2.50 to 3.04 Å, 2 Ge at 2.91 to 2.92 Å and 4 Si at 2.94 to 3.09 Å", "replaces_atom": 123, "counts_as_the_interface": false, "energy_eV": {"r2SCAN": 0.69}}], "change_in_an_electrons_potential_energy": {"about": "In r²SCAN, with the dopant on that lowest site: the median over the other atoms in slices of 4 Å, against the deep atoms of Si₀.₅Ge₀.₅.", "height_over_the_boundary_A": [-30, -26, -22, -18, -14, -10, -6, -2, 2, 6, 10, 14, 16], "eV": [0.0, 0.0, 0.0, 0.0, 0.0, 0.0, 0.01, 0.03, 0.06, -0.1, -0.12, -0.13, -0.13]}, "structures": {"about": "Cartesian positions in Å, both relaxed in r²SCAN. The doped one has the lowest site at the interface, and began from PET-MAD's relaxed structure. Atoms count from 1.", "cell": [[0.0, 6.7959, 0.0], [-7.8472, 0.0, 0.0], [0.0, 0.0, 61.7188]], "boundary_z": 38.8, "held_atoms": [1, 2, 3, 4, 13, 14, 15, 16, 25, 26, 27, 28, 126, 127, 128, 129, 130, 131, 132, 133, 145, 146, 147, 148, 149, 150, 151, 152], "clean": ["Si -3.906 2.321 8.062", "Ge -1.944 1.154 8.769", "Ge -1.944 5.625 8.037", "Si -3.906 4.532 8.863", "Si -3.904 4.570 11.219", "Ge -1.942 3.422 11.992", "Ge -1.942 1.106 11.210", "Si -3.903 6.789 12.037", "Si -3.902 0.033 14.403", "Ge -1.940 5.692 15.195", "Ge -1.940 3.374 14.430", "Si -3.901 2.250 15.237", "Si -7.829 2.321 8.062", "Ge -5.868 1.154 8.769", "Ge -5.868 5.625 8.037", "Si -7.829 4.532 8.863", "Si -7.827 4.570 11.219", "Ge -5.865 3.422 11.992", "Ge -5.865 1.106 11.210", "Si -7.827 6.789 12.037", "Si -7.825 0.033 14.403", "Ge -5.863 5.692 15.195", "Ge -5.864 3.374 14.430", "Si -7.825 2.250 15.237", "H -3.906 2.386 6.569", "H -1.944 5.560 6.500", "H -7.829 2.386 6.569", "H -5.867 5.560 6.500", "Si -3.900 2.293 17.605", "Ge -1.938 1.160 18.400", "Ge -1.938 5.640 17.634", "Si -3.900 4.512 18.438", "Si -3.898 4.554 20.808", "Ge -1.935 3.423 21.605", "Ge -1.936 1.108 20.837", "Si -3.897 6.775 21.639", "Si -3.896 0.022 24.008", "Ge -1.933 5.687 24.804", "Ge -1.933 3.370 24.044", "Si -3.894 2.240 24.847", "Si -3.891 2.283 27.218", "Ge -1.930 1.147 28.023", "Ge -1.931 5.635 27.240", "Si -3.897 4.510 28.033", "Si -3.898 4.558 30.398", "Ge -1.944 3.420 31.182", "Ge -1.926 1.091 30.467", "Si -3.894 6.763 31.275", "Si -3.888 0.005 33.658", "Ge -1.907 5.667 34.411", "Ge -1.955 3.369 33.606", "Si -3.898 2.238 34.457", "Si -7.823 2.293 17.605", "Ge -5.861 1.160 18.401", "Ge -5.861 5.640 17.634", "Si -7.823 4.512 18.437", "Si -7.821 4.554 20.807", "Ge -5.859 3.422 21.607", "Ge -5.859 1.108 20.838", "Si -7.821 6.775 21.637", "Si -7.820 0.023 24.006", "Ge -5.859 5.688 24.803", "Ge -5.857 3.370 24.046", "Si -7.819 2.240 24.847", "Si -7.817 2.281 27.219", "Ge -5.852 1.153 28.017", "Ge -5.859 5.638 27.238", "Si -7.817 4.505 28.041", "Si -7.816 4.548 30.409", "Ge -5.849 3.424 31.203", "Ge -5.847 1.101 30.457", "Si -7.800 6.758 31.264", "Si -7.788 0.004 33.639", "Ge -5.835 5.655 34.498", "Ge -5.850 3.370 33.639", "Si 0.010 2.257 34.374", "Si -3.887 2.290 36.835", "Ge -1.939 1.128 37.555", "Ge -1.864 5.598 36.844", "Si -3.779 4.477 37.743", "Si -3.250 4.398 40.062", "Ge -1.366 1.008 39.908", "Si -0.017 2.304 36.712", "Ge -5.905 1.178 37.484", "Ge -5.824 5.570 36.982", "Si -7.809 4.441 37.780", "Si -0.032 4.397 40.213", "Ge -6.777 1.083 39.715", "Ni -7.041 1.016 43.625", "Ni -2.861 2.677 43.672", "Ni -1.629 2.956 41.282", "Ni -5.666 0.993 41.605", "Si -1.393 1.013 42.777", "Ge -4.016 2.609 41.501", "Si -7.208 2.757 42.037", "Ge -4.613 1.006 43.746", "Ni -5.162 2.776 45.259", "Ni -1.363 1.008 45.104", "Si -4.884 1.009 46.758", "Ge -7.519 2.696 45.303", "Si -2.892 2.709 45.951", "Ni -6.908 4.399 43.721", "Ni -2.855 6.140 43.669", "Ni -1.629 5.855 41.274", "Ni -5.728 4.419 41.356", "Si -1.311 4.407 43.018", "Ge -4.003 6.200 41.497", "Si -7.222 6.054 42.050", "Ge -4.546 4.410 43.537", "Ni -5.162 6.037 45.263", "Ni -1.386 4.408 45.219", "Si -4.858 4.407 46.818", "Ge -7.516 6.117 45.295", "Si -2.891 6.105 45.949", "Ni -2.613 1.008 47.487", "Ni -6.414 2.699 47.554", "Ge -0.268 1.008 47.418", "Ni -6.165 1.009 51.337", "Ni -2.096 2.706 51.377", "Ni -0.865 2.705 49.052", "Ni -4.913 1.009 49.025", "Si -0.564 1.009 50.609", "Ge -3.216 2.701 49.153", "Si -6.453 2.704 49.809", "Ge -3.811 1.009 51.281", "Ni -1.909 1.009 55.179", "Ni -5.703 2.708 55.219", "Ni -4.457 2.708 52.899", "Ni -0.663 1.009 52.860", "Si -4.171 1.009 54.442", "Ge -6.812 2.708 52.979", "Si -2.195 2.708 53.636", "Ge -7.401 1.009 55.099", "Ni -2.597 4.407 47.527", "Ni -6.414 6.115 47.555", "Ge -0.247 4.408 47.432", "Ni -6.166 4.407 51.332", "Ni -2.096 6.108 51.377", "Ni -0.865 6.108 49.052", "Ni -4.912 4.407 49.046", "Si -0.570 4.407 50.609", "Ge -3.217 6.112 49.153", "Si -6.453 6.110 49.809", "Ge -3.807 4.407 51.290", "Ni -1.909 4.407 55.179", "Ni -5.703 6.106 55.219", "Ni -4.457 6.106 52.899", "Ni -0.663 4.407 52.860", "Si -4.171 4.407 54.442", "Ge -6.812 6.106 52.979", "Si -2.195 6.106 53.636", "Ge -7.401 4.407 55.099"], "doped": ["Si -3.906 2.321 8.042", "Ge -1.944 1.154 8.749", "Ge -1.944 5.625 8.017", "Si -3.906 4.532 8.843", "Si -3.899 4.566 11.199", "Ge -1.936 3.418 11.972", "Ge -1.937 1.102 11.190", "Si -3.898 6.785 12.017", "Si -3.893 0.025 14.384", "Ge -1.930 5.683 15.176", "Ge -1.930 3.366 14.411", "Si -3.891 2.242 15.218", "Si -7.829 2.321 8.042", "Ge -5.868 1.154 8.749", "Ge -5.868 5.625 8.017", "Si -7.829 4.532 8.843", "Si -7.823 4.566 11.199", "Ge -5.860 3.418 11.972", "Ge -5.861 1.102 11.190", "Si -7.822 6.785 12.017", "Si -7.816 0.025 14.384", "Ge -5.854 5.683 15.175", "Ge -5.854 3.366 14.411", "Si -7.815 2.241 15.218", "H -3.906 2.386 6.549", "H -1.944 5.560 6.480", "H -7.829 2.386 6.549", "H -5.867 5.560 6.480", "Si -3.886 2.281 17.586", "Ge -1.924 1.147 18.381", "Ge -1.924 5.628 17.615", "Si -3.885 4.499 18.419", "Si -3.880 4.538 20.790", "Ge -1.917 3.406 21.587", "Ge -1.918 1.092 20.818", "Si -3.878 6.758 21.620", "Si -3.872 0.002 23.989", "Ge -1.909 5.666 24.785", "Ge -1.911 3.350 24.026", "Si -3.869 2.218 24.831", "Si -3.863 2.258 27.203", "Ge -1.903 1.119 28.012", "Ge -1.903 5.610 27.222", "Si -3.868 4.486 28.015", "Si -3.866 4.531 30.379", "Ge -1.907 3.393 31.157", "Ge -1.896 1.059 30.459", "Si -3.873 6.734 31.259", "Si -3.872 -0.023 33.643", "Ge -1.891 5.642 34.372", "Ge -1.908 3.341 33.578", "Si -3.843 2.213 34.434", "Si -7.810 2.280 17.586", "Ge -5.847 1.147 18.382", "Ge -5.847 5.628 17.615", "Si -7.808 4.499 18.419", "Si -7.803 4.538 20.789", "Ge -5.840 3.405 21.590", "Ge -5.841 1.092 20.819", "Si -7.802 6.758 21.618", "Si -7.797 0.002 23.987", "Ge -5.835 5.667 24.783", "Ge -5.834 3.348 24.030", "Si -7.797 2.218 24.830", "Si -7.793 2.256 27.202", "Ge -5.827 1.128 27.997", "Ge -5.830 5.613 27.218", "Si -7.787 4.481 28.021", "Si -7.780 4.519 30.388", "Ge -5.814 3.397 31.186", "Ge -5.820 1.075 30.436", "Si -7.764 6.725 31.254", "Si -7.751 -0.035 33.632", "Ge -5.803 5.607 34.517", "Ge -5.804 3.337 33.622", "Si 0.055 2.224 34.345", "Si -3.833 2.241 36.808", "Ge -1.877 1.097 37.554", "Ge -1.858 5.586 36.797", "Si -3.723 4.410 37.769", "Si -2.955 4.394 40.076", "Ge -1.130 1.098 39.888", "Si 0.043 2.243 36.677", "Ge -5.830 1.116 37.472", "Ge -5.798 5.516 37.041", "Si -7.844 4.390 37.742", "Si -0.473 4.399 40.132", "Ge -6.579 1.846 39.622", "Ni -7.001 0.951 43.694", "Ni -2.855 2.698 43.741", "Ni -1.660 2.841 41.394", "Ni -5.709 1.007 41.574", "Si -1.357 1.011 42.854", "Ge -3.910 2.517 41.539", "Si -7.337 2.706 42.199", "Ge -4.606 1.007 43.732", "Ni -5.131 2.807 45.233", "Ni -1.355 1.020 45.155", "Si -4.884 1.010 46.737", "Ge -7.489 2.727 45.268", "Si -2.878 2.725 45.980", "Ni -6.923 4.476 43.638", "Ni -2.864 6.141 43.708", "Ni -1.663 6.057 41.299", "Hf -5.725 4.287 40.781", "Si -1.363 4.466 42.993", "Ge -3.956 6.264 41.454", "Si -7.313 6.127 41.966", "Ge -4.561 4.411 43.408", "Ni -5.147 6.018 45.223", "Ni -1.365 4.413 45.208", "Si -4.844 4.414 46.817", "Ge -7.511 6.097 45.332", "Si -2.888 6.103 45.961", "Ni -2.611 1.011 47.490", "Ni -6.397 2.700 47.541", "Ge -0.259 1.013 47.407", "Ni -6.164 1.011 51.335", "Ni -2.097 2.709 51.376", "Ni -0.866 2.703 49.057", "Ni -4.914 1.010 49.013", "Si -0.565 1.011 50.611", "Ge -3.219 2.701 49.154", "Si -6.448 2.705 49.802", "Ge -3.811 1.010 51.283", "Ni -1.909 1.009 55.179", "Ni -5.703 2.708 55.219", "Ni -4.457 2.708 52.899", "Ni -0.663 1.009 52.860", "Si -4.171 1.009 54.442", "Ge -6.812 2.708 52.979", "Si -2.195 2.708 53.637", "Ge -7.401 1.009 55.100", "Ni -2.588 4.415 47.537", "Ni -6.396 6.115 47.551", "Ge -0.238 4.408 47.441", "Ni -6.165 4.407 51.335", "Ni -2.099 6.106 51.378", "Ni -0.866 6.115 49.061", "Ni -4.917 4.410 49.047", "Si -0.568 4.408 50.606", "Ge -3.217 6.117 49.156", "Si -6.452 6.112 49.807", "Ge -3.808 4.407 51.287", "Ni -1.909 4.407 55.179", "Ni -5.703 6.106 55.219", "Ni -4.457 6.106 52.899", "Ni -0.663 4.407 52.860", "Si -4.171 4.407 54.442", "Ge -6.812 6.106 52.979", "Si -2.195 6.106 53.637", "Ge -7.401 4.407 55.100"]}, "notes_on_the_results": {"warnings": ["Inside NiSi₀.₅Ge₀.₅, the lowest site is a distorted one only at the higher density, and the lower density's values take an undistorted one.", "Inside NiSi₀.₅Ge₀.₅, r²SCAN puts Hf 0.88 eV lower in place of Ge, so the main value from there isn't counted from its lowest site.", "In r²SCAN the segregation energy from NiSi₀.₅Ge₀.₅ changes by −0.25 eV at the lower density, so the main value isn't a lone dopant's."]}, "run_times": ["r²SCAN relaxation in our DFT code, 37 runs (152 to 153 atoms): 319 to 940 s each on 16 vCPUs (AMD EPYC).", "search of the dopant's sites with the learned potential PET-MAD (152 atoms): 638 s on 16 vCPUs (AMD EPYC).", "r²SCAN single point in our DFT code, 20 runs (2 to 152 atoms): 5 to 801 s each on 16 vCPUs (AMD EPYC).", "HSE06 single point in our DFT code, 3 runs (152 atoms): 287 to 688 s each on 60 vCPUs (AMD EPYC, Intel Xeon).", "HSE06 single point in our DFT code, 3 runs (152 atoms): 204 to 220 s each on 32 vCPUs (AMD EPYC).", "r²SCAN relaxation in our DFT code, 4 runs (304 atoms): 370 to 616 s each on 32 vCPUs (AMD EPYC).", "r²SCAN single point in our DFT code, 4 runs (304 atoms): 423 to 698 s each on 32 vCPUs (AMD EPYC).", "r²SCAN band edges of a bulk crystal in our DFT code, 2 runs (4 atoms): 8 to 9 s each on 16 vCPUs (AMD EPYC).", "HSE06 band edges of a bulk crystal in our DFT code (4 atoms): 20 s on 16 vCPUs (AMD EPYC)."]}